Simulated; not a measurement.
{"formula": "SnIrS4", "space_group": "C2/m", "property": "one free layer's structure and bands, and the energy to peel it off the crystal", "method": {"name": "r²SCAN+rVV10", "program": "dft", "known_error": "Layers with moments or a Hubbard U are all but untested against measurement, and in our tests of r²SCAN+rVV10 on others its exfoliation energies lay within the wide scatter of measurements for three crystals and 35% under the one measurement for a fourth, and of gapless layers only graphene has been compared, whose work function it put 0.3 eV too low."}, "notes": ["The layer's values leave out spin–orbit coupling.", "The free layer keeps the order of spins that it has within the crystal, and no other was tried.", "r²SCAN can give a metal moments that the real one lacks, so the layer's may be false, and so may the bands that it has with them.", "The shortest contact between the crystal's layers is S–S.", "The layer was relaxed with about 14 Å of vacuum between its images, keeping its symmetry, and wasn't tested for distortions or unstable vibrations. Its cell is converged to about 0.3% by its stress, with any steps made between relaxations in fixed cells.", "The space group and the ground state are the bulk crystal's, as are the sizes of the errors in the later notes, though their warnings about the method hold for the layer too."], "caution": "Some of these results are doubtful; see the notes after them.", "values": {"exfoliation_energy_meV_per_Å2": 23.3, "exfoliation_energy_meV_per_atom": 88, "exfoliation_energy_from_a_better_stacking_meV_per_Å2": 29.6, "layer_band_gap_eV": 0.0, "layer_states_at_fermi_level_per_eV_per_atom": 0.53, "layer_work_function_eV": 6.48, "layer_magnetic_order": "ferromagnetic", "layer_net_moment_μB_per_formula_unit": 0.79, "layer_thickness_between_outermost_nuclei_Å": 2.77, "layer_strain_when_freed_percent": {"least": -0.8, "greatest": -0.2}, "layer_spacing_in_the_crystal_Å": 5.41, "shortest_contact_between_layers_Å": 3.44}, "structure": {"free_layer": {"layer_group_in_its_standard_setting": "p2/m11", "cell": {"a": 3.571, "b": 6.262, "gamma": 90.0}, "columns": ["element", "x", "y", "height_Å", "moment_within_its_sphere_μB"], "atoms": [["Sn", 0.0, 0.0, 0.0, 0.0], ["Ir", 0.5, 0.5, 0.0, 0.31], ["S", 0.5, 0.8028, -1.385, 0.08], ["S", 0.0, 0.3499, -1.282, 0.06], ["S", 0.0, 0.6501, 1.282, 0.06], ["S", 0.5, 0.1972, 1.385, 0.08]], "relaxed_in": "r²SCAN+rVV10"}, "bulk_crystal": {"cell": {"a": 11.03, "b": 3.579, "c": 6.31, "beta": 101.22}, "sites": [["Sn", "2a", 0, 0, 0], ["Ir", "2d", 0, 0.5, 0.5], ["S", "4i", 0.1174, 0, 0.3923], ["S", "4i", 0.3732, 0, 0.1543]], "relaxed_in": "r²SCAN+rVV10", "starting_structure": "a calculated one from the Alexandria database"}}, "ground_state": {"method": "r²SCAN+rVV10", "program": "dft", "energy_above_hull_meV_per_atom": 92, "magnetic_order": "ferromagnetic", "kind_of_order_is_decided_in_this_method": false}, "notes_on_the_results": {"notes": ["By an estimate from runs of rigid layers, the crystal would gain 6.3 meV/Å² by sliding its layers to another stacking.", "The remaining notes are on the crystal's structure and ground state.", "DFT often gives a metal weak moments that the real one lacks, so this one's may not be real.", "The moments vanish in a run with spin–orbit coupling, so the magnetic order that is given may exist only without it."]}, "run_times": {"this_property": ["r²SCAN+rVV10 single point, 23 runs (6 atoms, spin-polarised): from 13 s (144 k-points, cell with vacuum) to 81 s (1,728 k-points) on 16 vCPUs (AMD EPYC), summing to 17 min.", "r²SCAN+rVV10 relaxation in a fixed cell, 4 runs (6 atoms, 144 k-points, spin-polarised, cell with vacuum, 4 steps): 10 to 19 s each on 16 vCPUs (AMD EPYC), summing to 62 s.", "r²SCAN+rVV10 single point with band energies (6 atoms, 144 k-points, bands at 187 k-points, spin-polarised, cell with vacuum): 22 s on 16 vCPUs (AMD EPYC).", "Together these used 4.9 vCPU-hours."]}}